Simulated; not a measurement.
{"formula": "Cu2BeSnSe4", "space_group": "I-4", "property": "point defect", "of": {"defect": "Cu vacancy", "site": ["Cu", "2a", 0, 0, 0]}, "method": {"name": "HSE06 supercell at one k-point, with the atoms held where r²SCAN left them after a search in PBEsol, and corrected for its size", "program": "VASP 6.6.1, with our DFT code for the band gap and the permittivities, and pydefect 0.10.1 for the correction"}, "notes": ["A shallow level's depth isn't the hybrid's own, since the model takes its mass and permittivity from the study in r²SCAN.", "The remaining notes are on the crystal's structure and ground state.", "r²SCAN puts Cu's and Ag's filled d levels too high, so such a compound's gap is typically 0.6 to 1.1 eV too narrow, and can close."], "caution": "Some of these results are doubtful; see the notes after them.", "values": {"host_band_gap_eV": 1.2, "stable_charges": [0, -1], "transition_levels": [{"charges": "0/-1", "above_valence_band_eV": 0.06, "below_conduction_band_eV": 1.14, "kind": "shallow acceptor"}]}, "structure": {"cell": {"a": 5.593, "c": 11.016}, "sites": [["Cu", "2a", 0, 0, 0], ["Cu", "2c", 0, 0.5, 0.25], ["Be", "2b", 0, 0, 0.5], ["Sn", "2d", 0, 0.5, 0.75], ["Se", "8g", 0.224, 0.2507, 0.3871]], "relaxed_in": "r²SCAN", "starting_structure": "a calculated one, made by putting other elements into a structure from the Materials Project or the Crystallography Open Database and relaxing it with the learned potential PET-OMat"}, "ground_state": {"method": "r²SCAN", "program": "our DFT code", "energy_above_hull_meV_per_atom": 18, "magnetic_order": "none"}, "notes_on_the_results": {"notes": ["Charges from +1 to −1 were calculated, in a supercell of 48 atoms whose images lie 10.4 Å apart. There, at one mean-value k-point, away from Γ, VASP relaxed seven defect structures with PBEsol, and then, with r²SCAN, the best at each charge that the defect held. A relaxation stops, often at its first step in the second functional, once it is predicted to gain under 4 meV more in the first or 8 meV in the second, and that gain is counted. One that runs out of steps may have up to 50 meV left. The size correction (after Kumagai and Oba) uses a static permittivity of 11.9 to 12.5 by axis, from our DFT code's perturbation theory with r²SCAN. That functional gives this crystal a direct gap of only 0.48 eV, so the permittivity is a rough one, from a coarse k-mesh that avoids the points of high symmetry. Of two sites it is on the one that is lowest at a charge of −1, by 0.03 eV in PBEsol. Its other charges were started only there, and on another site its levels may differ.", "VASP then ran HSE06 on two of the defect's structures and on the perfect cell, with the atoms held. Those are the states that were stable in r²SCAN or might become so, and the hybrid hasn't tested any other charge. The valence-band top is the perfect cell's highest level, moved by r²SCAN's step from its k-point to the true top, and the gap of 1.2 eV is HSE06's by our DFT code. These values leave out spin–orbit coupling, which narrows the ground state's gap by 0.03 eV.", "As the Fermi level rises through the gap, the defect's charge goes from 0 to −1. (0/−1) is shallow: no deeper state of its hole was found, and a hydrogen-like model with a calculated band mass of 0.61 free-electron masses binds it by roughly 0.056 eV. No positive state was found to be stable in the gap.", "Counting from the valence-band top, the study from r²SCAN's energies, in the same gap, has (0/−1) shallow, about 0.056 eV from the valence-band top by a hydrogen-like model.", "At a charge of −1, its 4 nearest Se (at first 2.42 Å away) move about 0.05 Å inwards.", "In HSE06 some of the charge is in a band at a charge of 0, so that state is left out.", "These further numbers aren't settled. A state at a charge of 0 isn't counted, since some of the charge is in a band. If it is counted, then by HSE06's own states, at 0 and −1, (0/−1) lies 0.12 eV above the valence-band top. The energy of so spread a hole depends on the cell. At its one k-point, the perfect crystal's highest filled level lies 0.14 eV below the valence-band top, and the hole gains up to 0.13 eV by exchange with itself."], "on_the_method": {"known_error": "This sort of defect wasn't checked systematically, but donors' levels deeper than 0.1 eV were 0.3 eV from measured ones on average, and anion vacancies' 0.5 eV."}}, "run_times": {"this_property": ["Our DFT code, r²SCAN single point (8 atoms, 4×4×4 k-mesh): 7 s on 4 vCPUs (AMD EPYC).", "Our DFT code, HSE06 single point with band energies (8 atoms, 5×5×5 k-mesh, bands at 1 k-point): 70 s on 16 vCPUs (AMD EPYC).", "Our DFT code, r²SCAN single point with band energies (8 atoms, 128 k-points, bands at 4 k-points): 10 s on 4 vCPUs (AMD EPYC).", "Our DFT code, r²SCAN DFPT permittivity and Born charges with their ground state (8 atoms, 4×4×4 k-mesh): 12 min on 4 vCPUs (AMD EPYC).", "Our DFT code, r²SCAN DFPT Γ-point phonons with their ground state (8 atoms, 4×4×4 k-mesh): 11 min on 16 vCPUs (AMD EPYC).", "pydefect, finite-size charge corrections, 7 runs: 2 s each on 4 vCPUs (AMD EPYC), summing to 14 s.", "Its runs, timed or not, include those on the perfect crystal, and the semilocal search for the defect's structures."]}}